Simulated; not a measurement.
{"subject": "A step of wet etching: the Si–Ge bond of Si(OH)₃–Ge(SiH₃)₃, attacked in water by OH⁻, with 3 further water molecules", "context": "The cluster is a free molecule that stands for one site of SiGe, with no lattice to hold it. The etchant is met in TMAH, KOH and ammonia baths. Clusters and etchants are crossed systematically, so this needn't be a workable etch, and one step's rate isn't a film's etch rate.", "cluster_smiles": "O[Si:1](O)(O)[Ge:2]([SiH3])([SiH3])[SiH3]", "etchant_smiles": "[OH-:3]", "numbered_atoms": "1 is the centre, 2 leaves it, and 3 or an atom like it attacks. Protons on N, O, S and halogens are free to move, so the names are of the starting forms.", "total_charge": -1, "method": {"search": "A learned potential (OrbMol-v2), with a correction for the solvent that we fitted to DFT, searched at random for the complexes, intermediates and saddles, with protons passing directly or by way of the other molecules. It kept only paths on which the named etchant breaks the named bond, though a water may bind the centre too, and which leave the cluster's other bonds whole. So an attack by another of the molecules, on another bond or on a capping group may be faster. Most of that search ran on a quicker network that we taught to copy the potential, which then refined the lowest. All structures are closed shells, so no path by way of radicals, or of the solid's own electrons and holes, was searched.", "structures_and_vibrations": "B3LYP-D4 in PySCF, in a C-PCM continuum of water with SMD's radii (but at least 2 Å for metals), then converged the lowest candidates, followed each saddle downhill to both its ends by relaxations in short steps, and gave the vibrations, by differences of its forces. Its basis is def2-SVP on H to F, and def2-TZVP on heavier atoms without the main groups' f functions, with diffuse functions on N, chalcogens and halogens. Every structure, vibration and energy here is from DFT or beyond. ", "energies": "Final energies are single points by PySCF, in the def2-TZVPD basis with density fitting, in SMD's continuum of water at 25 °C, with SMD18's radii for Br and I and at least 2 Å for each metal. Elements past Kr have def2's scalar-relativistic core potentials, and there is no other relativity, no spin–orbit coupling and no counterpoise correction. The second continuum is C-PCM, with 1.2 times the van der Waals radii (1.32 Å for H, and at least 2.4 Å for metals) and no surface tensions. The values in a vacuum are on the same structures. There most ions with two or more negative charges don't bind their last electrons, which only the basis holds in. CCSD(T) is a composite estimate of its basis limit in a vacuum, with ωB97M-V's solvation energy added: Hartree–Fock in quadruple zeta, MP2's correlation extrapolated from triple and quadruple zeta (both by PySCF), and Psi4's DLPNO-CCSD(T) less its local MP2 in triple zeta, with its normal cut-offs, but for a tight one on pairs and looser ones on triples. The bases are jun-cc-pV(n+d)Z for H, B to F and Al to Cl, cc-pwCVnZ for the d block, and aug-cc-pwCVnZ less its highest diffuse shell for the heavier p block, with core potentials from Cu on. The d block's outer cores and the heavier p block's d shells are correlated, and other cores are frozen. On 14 small reactions of ours, the local approximation was 0.014 eV (0.6% of their mean size) from canonical CCSD(T) on average, and at most 0.04 eV (3%), and bound every complex a little too weakly.", "charges_and_bond_orders": "Charges, Wiberg's bond orders (both in intrinsic atomic orbitals) and frontier levels are ωB97M-V's in SMD. Atoms are numbered by their lines in that point's own structure, and angles are in degrees.", "free_energies": "A free energy adds to each method's energy the zero-point and thermal terms of a rigid rotor and harmonic oscillator, with Grimme's free-rotor entropy for soft modes, at 1 mol/L. Each state is the lowest arrangement that was found for it, with no symmetry number or entropy of conformers, so values are for one bond. Changes of conformer and of hydrogen bonds, the moves of protons away from an intermediate's centre or within the reactants' and products' complexes, and a metal's uptake of water are all taken to be fast.", "barriers_and_rates": "The barrier is the largest rise in free energy along the path, from the separate reactants, their complex, or any intermediate that is reached before that rise's top. B3LYP-D4, with estimated thermal terms, judges which minima off the path are so reached. But where such a minimum seemed deep enough to raise the barrier, and its way in lay within about 30 kJ/mol of that top, ωB97M-V at 25 °C settles it for all methods. Every method's barrier is along the path that is lowest by ωB97M-V, which needn't be its own lowest. Rates are Eyring's, with no tunnelling or recrossing. The continuum is that of pure water at 25 °C at every temperature, which is a rough stand-in for a hot or concentrated bath, and its own entropy is counted in the energy. Bringing molecules together costs a gas's entropy here, so a barrier from the separate reactants probably grows too fast with temperature, by roughly 15 kJ/mol in 100 K, and these rates give no reliable activation energy."}, "known_errors": "These calculations missed their check against measurements, in every method. On 31 measured rates of molecules in water, ωB97M-V's barriers are 13 kJ/mol (17%) off on average, which is over a hundredfold in rate. It orders 49 of 53 clearly different pairs of molecules' rates rightly, but its differences are about as far off as the measured ones are large. Against 19 etch rates of Si, Ge and their compounds, each taken as one site's barrier, it's 27 kJ/mol (30%) off, and orders only 16 of 21 clear pairs rightly, so it doesn't predict selectivities. Its 22 activation energies are 30 kJ/mol (51%) too low on average. No molecule tested an oxidation, fluoride's attack on Si, or any bond of Si or Ge but Si–O, and nothing tested HfO₂, ZrO₂, a low-k film or any III–V compound but AlN. For bonds of Ge, ωB97M-V rightly makes SiGe slower than Si in TMAH, but with a barrier 40 kJ/mol (46%) too high. That of Ge in H₂O₂ is 57 (83%) too high, which wrongly makes it slower than Si there, though it really etches far faster. Water's own path also runs in such a bath, so a barrier above water's doesn't mean that this etchant slows the step. In our own tests, three new searches in place of the one, with an earlier and less thorough way of following them up, moved 102 barriers by 4 kJ/mol (6%) on average, 13 of them by over 10, and by at most 26. Converging and vibrating the structures again in a triple-zeta basis on every atom moved 21 smaller cases' barriers by 1.2 kJ/mol (1.4%) on average, and by at most 4. The forces leave out the grid's response. Adding it, on a finer grid, moved 34 structures' free energies by 0.3 kJ/mol on average (0.4% of a typical barrier), and by at most 3.", "separate_reactants": {"about": "The zero of every level is the cluster alone at 1 mol/L, and the etchant together with its waters at 1 mol/L, each in the continuum.", "cluster": {"centre": "Si2", "centre's_charge": 1.62, "centre's_neighbours": [{"atoms": "Si2–Ge5", "group": "Ge(Si)(Si)(Si), which leaves", "length_ang": 2.378, "bond_order": 0.87, "charge": -0.4}, {"atoms": "Si2–O1", "group": "OH", "length_ang": 1.648, "bond_order": 0.77, "charge": -0.91, "hydrogen_bonds_accepted": 0, "angle_from_the_leaving_atom": 105}, {"atoms": "Si2–O3", "group": "OH", "length_ang": 1.648, "bond_order": 0.75, "charge": -0.91, "hydrogen_bonds_accepted": 0, "angle_from_the_leaving_atom": 114}, {"atoms": "Si2–O4", "group": "OH", "length_ang": 1.648, "bond_order": 0.75, "charge": -0.91, "hydrogen_bonds_accepted": 0, "angle_from_the_leaving_atom": 114}], "highest_filled_eV": -9.529, "lowest_empty_eV": 0.703, "imaginary_modes_counted_as_real_per_cm": ["34i"]}, "etchant_with_its_waters": {"molecules": "OH⁻ + 3 H₂O", "highest_filled_eV": -9.85}}, "mechanism": "associative: the centre takes a new group, and the bond breaks afterwards", "lowest_path_found": [{"point": "the reactants' complex", "molecules": "GeSi₄H₁₁O₃⁻ + 4 H₂O", "free_energy_at_25_C_kJ_per_mol": {"ωB97M-V": -19.9, "PBE0-D3(BJ)": -23.1, "r²SCAN-D4": -26.8, "LC-ωPBE-D3(BJ)": -14.0, "ωB97M-V in C-PCM": -20.7}, "energy_without_thermal_terms_by_ωB97M-V_kJ_per_mol": -102.8, "centre": "Si2", "centre's_charge": 1.61, "centre's_neighbours": [{"atoms": "Si2–Ge5", "group": "Ge(Si)(Si)(Si), which leaves", "length_ang": 2.413, "bond_order": 0.76, "charge": -0.44}, {"atoms": "Si2–O1", "group": "O", "length_ang": 1.594, "bond_order": 0.95, "charge": -1.08, "hydrogen_bonds_accepted": 2, "angle_from_the_leaving_atom": 109}, {"atoms": "Si2–O3", "group": "OH", "length_ang": 1.659, "bond_order": 0.73, "charge": -0.94, "hydrogen_bonds_accepted": 0, "angle_from_the_leaving_atom": 108}, {"atoms": "Si2–O4", "group": "OH", "length_ang": 1.658, "bond_order": 0.73, "charge": -0.94, "hydrogen_bonds_accepted": 0, "angle_from_the_leaving_atom": 108}]}, {"point": "saddle 1", "what": "Between the two ends of its descents, Si2–O9 forms and H15 moves from O9 to O4.", "unstable_mode_per_cm": "196i", "that_mode_mostly_changes": ["Si2–O9"], "free_energy_at_25_C_kJ_per_mol": {"ωB97M-V": 36.6, "PBE0-D3(BJ)": 41.7, "r²SCAN-D4": 32.9, "LC-ωPBE-D3(BJ)": 44.7, "ωB97M-V in C-PCM": 32.4}, "energy_without_thermal_terms_by_ωB97M-V_kJ_per_mol": -44.8, "centre": "Si2", "centre's_charge": 1.59, "centre's_neighbours": [{"atoms": "Si2–Ge5", "group": "Ge(Si)(Si)(Si), which leaves", "length_ang": 2.39, "bond_order": 0.83, "charge": -0.37}, {"atoms": "Si2–O1", "group": "OH", "length_ang": 1.696, "bond_order": 0.65, "charge": -0.94, "hydrogen_bonds_accepted": 0, "angle_from_the_leaving_atom": 102}, {"atoms": "Si2–O3", "group": "OH", "length_ang": 1.658, "bond_order": 0.74, "charge": -0.9, "hydrogen_bonds_accepted": 1, "angle_from_the_leaving_atom": 118}, {"atoms": "Si2–O4", "group": "OH", "length_ang": 1.667, "bond_order": 0.73, "charge": -0.91, "hydrogen_bonds_accepted": 0, "angle_from_the_leaving_atom": 117}, {"atoms": "Si2–O9", "group": "OH", "length_ang": 2.359, "bond_order": 0.22, "charge": -0.9, "hydrogen_bonds_accepted": 2, "angle_from_the_leaving_atom": 83}], "other_imaginary_modes_counted_as_real_per_cm": ["16i"]}, {"point": "intermediate 1", "what": "an adduct", "molecules": "GeSi₄H₁₃O₄⁻ + 3 H₂O", "free_energy_at_25_C_kJ_per_mol": {"ωB97M-V": -7.6, "PBE0-D3(BJ)": 0.5, "r²SCAN-D4": -5.0, "LC-ωPBE-D3(BJ)": 9.6, "ωB97M-V in C-PCM": -9.1}, "energy_without_thermal_terms_by_ωB97M-V_kJ_per_mol": -94.5, "centre": "Si2", "centre's_charge": 1.69, "centre's_neighbours": [{"atoms": "Si2–Ge5", "group": "Ge(Si)(Si)(Si), which leaves", "length_ang": 2.587, "bond_order": 0.59, "charge": -0.43}, {"atoms": "Si2–O1", "group": "OH", "length_ang": 1.7, "bond_order": 0.66, "charge": -0.89, "hydrogen_bonds_accepted": 1, "angle_from_the_leaving_atom": 91}, {"atoms": "Si2–O3", "group": "OH", "length_ang": 1.697, "bond_order": 0.66, "charge": -0.88, "hydrogen_bonds_accepted": 1, "angle_from_the_leaving_atom": 86}, {"atoms": "Si2–O4", "group": "OH", "length_ang": 1.685, "bond_order": 0.7, "charge": -0.92, "hydrogen_bonds_accepted": 0, "angle_from_the_leaving_atom": 85}, {"atoms": "Si2–O9", "group": "OH", "length_ang": 1.749, "bond_order": 0.58, "charge": -0.91, "hydrogen_bonds_accepted": 1, "angle_from_the_leaving_atom": 176}]}, {"point": "saddle 2", "what": "Between the two ends of its descents, Si2–Ge5 breaks.", "unstable_mode_per_cm": "91i", "that_mode_mostly_changes": ["Si2–Ge5"], "free_energy_at_25_C_kJ_per_mol": {"ωB97M-V": -8.9, "PBE0-D3(BJ)": -0.4, "r²SCAN-D4": -5.7, "LC-ωPBE-D3(BJ)": 14.5, "ωB97M-V in C-PCM": -11.1}, "energy_without_thermal_terms_by_ωB97M-V_kJ_per_mol": -93.9, "note": "By ωB97M-V, with the thermal terms, it lies under a neighbouring minimum, and so is no barrier from that side.", "centre": "Si2", "centre's_charge": 1.77, "centre's_neighbours": [{"atoms": "Si2–Ge5", "group": "Ge(Si)(Si)(Si), which leaves", "length_ang": 2.8, "bond_order": 0.43, "charge": -0.48}, {"atoms": "Si2–O1", "group": "OH", "length_ang": 1.679, "bond_order": 0.69, "charge": -0.88, "hydrogen_bonds_accepted": 1, "angle_from_the_leaving_atom": 87}, {"atoms": "Si2–O3", "group": "OH", "length_ang": 1.679, "bond_order": 0.68, "charge": -0.88, "hydrogen_bonds_accepted": 1, "angle_from_the_leaving_atom": 83}, {"atoms": "Si2–O4", "group": "OH", "length_ang": 1.669, "bond_order": 0.72, "charge": -0.91, "hydrogen_bonds_accepted": 0, "angle_from_the_leaving_atom": 82}, {"atoms": "Si2–O9", "group": "OH", "length_ang": 1.716, "bond_order": 0.62, "charge": -0.91, "hydrogen_bonds_accepted": 1, "angle_from_the_leaving_atom": 176}]}, {"point": "intermediate 2", "what": "an intermediate with the bond broken and a new group on the centre", "molecules": "SiH₄O₄ + GeSi₃H₉⁻ + 3 H₂O", "free_energy_at_25_C_kJ_per_mol": {"ωB97M-V": -71.7, "PBE0-D3(BJ)": -65.0, "r²SCAN-D4": -72.4, "LC-ωPBE-D3(BJ)": -40.9, "ωB97M-V in C-PCM": -79.1}, "energy_without_thermal_terms_by_ωB97M-V_kJ_per_mol": -153.2, "centre": "Si2", "centre's_charge": 1.94, "centre's_neighbours": [{"atoms": "Si2–Ge5", "group": "Ge(Si)(Si)(Si), which leaves", "length_ang": 4.981, "bond_order": 0, "charge": -0.61}, {"atoms": "Si2–O1", "group": "OH", "length_ang": 1.635, "bond_order": 0.75, "charge": -0.91, "hydrogen_bonds_accepted": 0, "angle_from_the_leaving_atom": 137}, {"atoms": "Si2–O3", "group": "OH", "length_ang": 1.629, "bond_order": 0.77, "charge": -0.94, "hydrogen_bonds_accepted": 0, "angle_from_the_leaving_atom": 114}, {"atoms": "Si2–O4", "group": "OH", "length_ang": 1.655, "bond_order": 0.7, "charge": -0.89, "hydrogen_bonds_accepted": 1, "angle_from_the_leaving_atom": 50}, {"atoms": "Si2–O9", "group": "OH", "length_ang": 1.626, "bond_order": 0.77, "charge": -0.94, "hydrogen_bonds_accepted": 0, "angle_from_the_leaving_atom": 63}], "imaginary_modes_counted_as_real_per_cm": ["5i"]}, {"point": "saddle 3", "what": "Between the two ends of its descents, H25 moves from O9 to Ge5.", "unstable_mode_per_cm": "1353i", "that_mode_mostly_changes": ["O9–H25", "Ge5–H25"], "free_energy_at_25_C_kJ_per_mol": {"ωB97M-V": -42.7, "PBE0-D3(BJ)": -42.0, "r²SCAN-D4": -57.1, "LC-ωPBE-D3(BJ)": -28.4, "ωB97M-V in C-PCM": -45.5}, "energy_without_thermal_terms_by_ωB97M-V_kJ_per_mol": -99.6, "centre": "Si2", "centre's_charge": 1.91, "centre's_neighbours": [{"atoms": "Si2–Ge5", "group": "GeH(Si)(Si)(Si), which leaves", "length_ang": 3.92, "bond_order": 0, "charge": -0.42}, {"atoms": "Si2–O1", "group": "OH", "length_ang": 1.636, "bond_order": 0.76, "charge": -0.95, "hydrogen_bonds_accepted": 0, "angle_from_the_leaving_atom": 85}, {"atoms": "Si2–O3", "group": "OH", "length_ang": 1.649, "bond_order": 0.73, "charge": -0.92, "hydrogen_bonds_accepted": 0, "angle_from_the_leaving_atom": 161}, {"atoms": "Si2–O4", "group": "OH", "length_ang": 1.655, "bond_order": 0.71, "charge": -0.92, "hydrogen_bonds_accepted": 0, "angle_from_the_leaving_atom": 85}, {"atoms": "Si2–O9", "group": "O", "length_ang": 1.616, "bond_order": 0.81, "charge": -0.97, "hydrogen_bonds_accepted": 3, "angle_from_the_leaving_atom": 48}], "other_changing_bonds": [{"atoms": "Ge5–H25", "length_ang": 1.782, "bond_order": 0.58}, {"atoms": "O9–H25", "length_ang": 1.312, "bond_order": 0.33}], "other_imaginary_modes_counted_as_real_per_cm": ["11i"]}, {"point": "the products' complex", "molecules": "SiH₃O₄⁻ + GeSi₃H₁₀ + 3 H₂O", "free_energy_at_25_C_kJ_per_mol": {"ωB97M-V": -92.2, "PBE0-D3(BJ)": -75.4, "r²SCAN-D4": -90.1, "LC-ωPBE-D3(BJ)": -81.8, "ωB97M-V in C-PCM": -81.7}, "energy_without_thermal_terms_by_ωB97M-V_kJ_per_mol": -164.7, "centre": "Si2", "centre's_charge": 1.87, "centre's_neighbours": [{"atoms": "Si2–Ge5", "group": "GeH(Si)(Si)(Si), which leaves", "length_ang": 4.299, "bond_order": 0, "charge": -0.14}, {"atoms": "Si2–O1", "group": "OH", "length_ang": 1.648, "bond_order": 0.72, "charge": -0.95, "hydrogen_bonds_accepted": 0}, {"atoms": "Si2–O3", "group": "OH", "length_ang": 1.671, "bond_order": 0.68, "charge": -0.93, "hydrogen_bonds_accepted": 0}, {"atoms": "Si2–O4", "group": "OH", "length_ang": 1.665, "bond_order": 0.69, "charge": -0.93, "hydrogen_bonds_accepted": 0}, {"atoms": "Si2–O12", "group": "O", "length_ang": 1.587, "bond_order": 0.97, "charge": -1.09, "hydrogen_bonds_accepted": 2}]}], "barrier": {"at_25_C_kJ_per_mol": {"ωB97M-V": 56.5, "PBE0-D3(BJ)": 64.8, "r²SCAN-D4": 59.7, "LC-ωPBE-D3(BJ)": 58.7, "ωB97M-V in C-PCM": 53.1}, "range_over_the_methods_kJ_per_mol": 11.7, "that_range_as_percent_of_ωB97M-V's_barrier": 21, "by_ωB97M-V_it_runs": "from the reactants' complex to saddle 1", "its_parts_by_ωB97M-V_kJ_per_mol": {"energy_in_a_vacuum": 50.5, "the_continuum": 7.5, "zero_point_energy": -3.6, "thermal_enthalpy": -1.4, "minus_T_times_entropy": 3.5}, "the_same_rise_by_the_structures'_B3LYP-D4_kJ_per_mol": 68.2}, "rates": [{"celsius": 25, "barrier_by_ωB97M-V_kJ_per_mol": 56.5, "log10_of_the_rate_per_second_with_1_mol_per_L_of_etchant": {"ωB97M-V": 2.9, "PBE0-D3(BJ)": 1.4, "r²SCAN-D4": 2.3, "LC-ωPBE-D3(BJ)": 2.5, "ωB97M-V in C-PCM": 3.5}, "log10_of_the_dilute_rate_constant_from_the_separate_reactants_by_ωB97M-V_L_per_mol_s": 6.4}, {"celsius": 80, "barrier_by_ωB97M-V_kJ_per_mol": 57.1, "log10_of_the_rate_per_second_with_1_mol_per_L_of_etchant": {"ωB97M-V": 4.4, "PBE0-D3(BJ)": 3.2, "r²SCAN-D4": 3.9, "LC-ωPBE-D3(BJ)": 4.1, "ωB97M-V in C-PCM": 4.9}}], "net_reaction": {"about": "That bond's reaction with the neutral reagent, between separate molecules in the continuum with no explicit water, each at 1 mol/L but for water, which is pure. Against eight measured equilibria, ωB97M-V's net reactions are 28 kJ/mol (109%) too favourable for the four in which HF replaces a borate's OH, and 6 (47%) off on average for the rest.", "smiles": "O + O[Si](O)(O)[Ge]([SiH3])([SiH3])[SiH3] >> O[Si](O)(O)O + [SiH3][GeH]([SiH3])[SiH3]", "free_energy_at_25_C_kJ_per_mol": {"ωB97M-V": -99.3, "PBE0-D3(BJ)": -83.9, "r²SCAN-D4": -97.7, "LC-ωPBE-D3(BJ)": -87.8, "CCSD(T)": -97.7, "ωB97M-V in C-PCM": -103.2}, "energy_without_thermal_terms_by_ωB97M-V_kJ_per_mol": -78.2}, "other_saddles_or_held_points": {"about": "These are the structures' own B3LYP-D4 energies, with no thermal terms, above the reactants' complex. None is on the paths above.", "list": [{"between": ["intermediate 2", "an intermediate with the bond broken and a new group on the centre"], "is_a_saddle": true, "energy_kJ_per_mol": 34.6, "changing_bonds_ang": ["O–H 1.44", "O–H 1.15", "O–H 1.06", "O–H 1.28"]}, {"between": ["the reactants' complex", "intermediate 2"], "is_a_saddle": true, "energy_kJ_per_mol": 90.7, "changing_bonds_ang": ["Si–Ge 2.77", "Si–O 1.91", "O–H 1.02"]}, {"between": ["the reactants' complex", "an intermediate with the bond broken and a new group on the centre"], "is_a_saddle": true, "energy_kJ_per_mol": 91.3, "changing_bonds_ang": ["Si–Ge 2.79", "Si–O 1.90", "O–H 1.57", "O–H 1.02"]}]}, "starts_in_the_search": 8437, "series": ["Si(OH)₃ bound to a larger piece of Si or SiGe, in which what changes is the group that leaves", "Si(OH)₃–Ge(SiH₃)₃ with each etchant"], "structures_ang": {"the separate cluster": ["O 0.688 -0.786 2.591", "Si 1.306 -0.841 1.064", "O 1.676 -2.378 0.600", "O 2.798 -0.146 0.975", "Ge -0.322 0.211 -0.314", "Si -2.354 -1.042 -0.226", "Si -0.700 2.427 0.498", "Si 0.509 0.283 -2.552", "H 1.200 -1.163 3.326", "H 0.960 -3.030 0.549", "H 2.882 0.796 1.188", "H -2.115 -2.440 -0.671", "H -2.881 -1.069 1.163", "H -3.380 -0.432 -1.111", "H -1.266 2.380 1.871", "H -1.651 3.151 -0.385", "H 0.579 3.183 0.537", "H 0.765 -1.093 -3.050", "H 1.781 1.051 -2.602", "H -0.475 0.938 -3.451"], "the reactants' complex": ["O 1.738 -1.109 -0.216", "Si 0.357 -1.069 -1.011", "O 0.488 -0.700 -2.623", "O -0.451 -2.517 -1.063", "Ge -1.087 0.577 0.003", "Si -2.093 1.981 -1.645", "Si 0.142 1.988 1.485", "Si -2.834 -0.409 1.300", "O -0.561 -3.609 1.465", "O 3.369 0.888 -0.674", "O 1.429 -1.917 2.261", "O 1.920 1.638 -2.860", "H -0.212 -4.512 1.501", "H 0.975 0.141 -2.807", "H -0.536 -2.976 -0.192", "H -2.869 1.179 -2.629", "H -3.017 2.987 -1.052", "H -1.042 2.724 -2.395", "H 0.754 1.182 2.578", "H 1.244 2.688 0.771", "H -0.714 3.028 2.120", "H -2.280 -1.085 2.503", "H -3.578 -1.425 0.508", "H -3.817 0.607 1.768", "H 0.150 -3.042 1.860", "H 2.751 0.120 -0.443", "H 3.279 1.518 0.057", "H 1.109 -1.159 2.773", "H 1.583 -1.559 1.328", "H 2.483 1.481 -2.057", "H 1.323 2.361 -2.614"], "saddle 1": ["O -2.458 0.627 1.273", "Si -0.865 0.186 0.895", "O -1.097 -1.436 1.151", "O -0.094 1.085 2.068", "Ge -0.668 0.944 -1.364", "Si 0.886 2.754 -1.470", "Si 0.068 -0.737 -2.890", "Si -2.775 1.771 -2.138", "O 1.370 -0.495 0.568", "O 0.922 -2.944 -0.019", "O 2.481 -1.296 2.799", "O 0.000 -2.200 3.717", "H -2.617 1.578 1.355", "H -0.447 -2.055 0.746", "H 0.863 0.931 2.014", "H 1.022 3.286 -2.853", "H 2.233 2.310 -1.017", "H 0.453 3.873 -0.590", "H -0.147 -0.288 -4.293", "H -0.692 -2.000 -2.699", "H 1.515 -1.029 -2.723", "H -3.800 0.691 -2.150", "H -3.273 2.859 -1.252", "H -2.681 2.320 -3.519", "H 1.913 0.052 -0.016", "H 1.362 -3.481 0.656", "H 1.256 -1.992 0.135", "H 2.108 -0.936 1.927", "H 2.784 -0.516 3.287", "H 0.906 -1.896 3.474", "H -0.526 -1.965 2.927"], "intermediate 1": ["O -1.558 0.825 1.003", "Si 0.064 1.290 0.794", "O 1.326 0.240 1.224", "O 0.395 2.718 -0.037", "Ge 0.141 0.163 -1.533", "Si -0.644 -2.086 -1.827", "Si 2.331 0.064 -2.495", "Si -1.106 1.301 -3.238", "O 0.109 2.011 2.387", "O -0.203 0.163 4.445", "O -1.643 -1.521 2.629", "O 0.810 -2.433 1.641", "H -1.987 0.479 0.207", "H 1.672 0.418 2.115", "H 0.550 3.476 0.550", "H -0.745 -2.507 -3.256", "H -1.998 -2.284 -1.232", "H 0.249 -3.089 -1.170", "H 3.237 -0.813 -1.699", "H 2.368 -0.454 -3.895", "H 2.970 1.413 -2.529", "H -2.550 1.419 -2.875", "H -0.613 2.693 -3.447", "H -1.068 0.636 -4.575", "H -0.603 2.644 2.556", "H -0.721 -0.511 3.956", "H -0.055 0.858 3.762", "H -1.723 -0.716 2.074", "H -0.842 -1.965 2.269", "H 1.039 -1.506 1.388", "H 0.799 -2.925 0.806"], "saddle 2": ["O -1.601 0.727 1.133", "Si -0.068 1.389 0.959", "O 1.287 0.444 1.256", "O 0.095 2.770 0.035", "Ge 0.040 0.146 -1.549", "Si -0.831 -2.060 -1.979", "Si 2.272 -0.147 -2.390", "Si -0.963 1.315 -3.400", "O -0.041 2.104 2.518", "O -0.002 0.154 4.557", "O -1.352 -1.622 2.782", "O 0.993 -2.303 1.407", "H -1.958 0.331 0.324", "H 1.673 0.605 2.134", "H 0.215 3.576 0.564", "H -0.735 -2.524 -3.396", "H -2.272 -2.182 -1.606", "H -0.124 -3.106 -1.175", "H 3.049 -1.108 -1.551", "H 2.377 -0.653 -3.793", "H 3.040 1.134 -2.362", "H -2.433 1.505 -3.205", "H -0.396 2.688 -3.559", "H -0.815 0.657 -4.734", "H -0.796 2.671 2.728", "H -0.465 -0.552 4.056", "H 0.018 0.897 3.914", "H -1.582 -0.836 2.246", "H -0.568 -1.990 2.314", "H 1.145 -1.344 1.238", "H 0.799 -2.683 0.535"], "intermediate 2": ["O 1.112 4.318 -0.161", "Si 1.390 2.724 -0.398", "O 2.697 2.538 -1.353", "O 0.141 1.994 -1.200", "Ge -0.961 -1.551 0.608", "Si -1.842 -3.112 2.226", "Si -1.870 0.403 1.699", "Si -2.847 -1.733 -0.893", "O 1.571 2.124 1.103", "O 2.316 -0.457 1.030", "O 3.277 -0.104 -1.590", "O 0.708 -0.550 -2.295", "H 0.400 -1.086 -1.534", "H 3.013 1.612 -1.515", "H -0.691 1.881 -0.709", "H -3.278 -2.943 2.618", "H -1.084 -3.077 3.516", "H -1.736 -4.529 1.757", "H -1.081 0.829 2.896", "H -3.288 0.326 2.178", "H -1.857 1.602 0.795", "H -2.869 -0.619 -1.892", "H -2.808 -2.985 -1.712", "H -4.212 -1.723 -0.274", "H 1.842 1.165 1.161", "H 1.463 -0.912 0.845", "H 2.786 -0.467 0.167", "H 2.411 -0.391 -1.983", "H 3.976 -0.500 -2.132", "H 0.447 0.360 -2.033", "H 0.877 4.865 -0.925"], "saddle 3": ["O -2.391 -0.345 1.639", "Si -2.594 -0.447 0.019", "O -4.170 -0.056 -0.269", "O -2.466 -2.034 -0.432", "Ge 1.323 -0.422 -0.136", "Si 2.613 -1.657 -1.731", "Si 1.283 -1.889 1.761", "Si 2.828 1.287 0.607", "O -1.556 0.492 -0.789", "O -0.851 1.676 2.571", "O -0.952 2.948 0.149", "O -1.665 0.687 -3.488", "H -1.824 0.388 1.997", "H -4.482 -0.114 -1.185", "H -1.579 -2.425 -0.418", "H 1.900 -2.892 -2.170", "H 2.874 -0.861 -2.966", "H 3.947 -2.100 -1.227", "H 0.798 -1.181 2.982", "H 2.605 -2.483 2.119", "H 0.354 -3.037 1.542", "H 3.037 2.337 -0.432", "H 4.186 0.796 0.985", "H 2.284 1.986 1.808", "H -0.316 0.117 -0.583", "H 0.049 1.351 2.729", "H -0.782 2.223 1.748", "H -1.193 2.081 -0.274", "H -0.099 3.190 -0.241", "H -1.530 -0.214 -3.816", "H -1.631 0.600 -2.501"], "the products' complex": ["O -1.476 -1.942 1.311", "Si -2.051 -0.494 1.847", "O -2.782 0.310 0.578", "O -3.351 -0.975 2.769", "Ge 0.589 0.260 -1.462", "Si 2.938 -0.034 -1.784", "Si -0.186 2.205 -2.615", "Si -0.599 -1.665 -2.232", "O 1.550 -0.132 2.772", "O -0.457 2.822 1.629", "O 1.223 -2.409 1.354", "O -0.983 0.412 2.594", "H 2.003 0.564 2.273", "H -2.206 0.896 0.066", "H -3.916 -0.265 3.106", "H 3.242 -0.209 -3.229", "H 3.692 1.144 -1.282", "H 3.410 -1.242 -1.055", "H 0.034 2.056 -4.077", "H -1.640 2.404 -2.377", "H 0.537 3.419 -2.151", "H -0.134 -2.897 -1.545", "H -0.348 -1.825 -3.689", "H -2.061 -1.516 -2.026", "H 1.472 -1.575 1.836", "H 0.339 0.462 0.044", "H 0.134 2.645 0.883", "H 1.638 -2.333 0.482", "H -0.499 -2.087 1.287", "H 0.562 0.094 2.705", "H -0.674 1.909 1.988"]}, "run_times": ["search by a learned potential (OrbMol-v2) plus a model of solvation (31 atoms): 1,015 s on 32 vCPUs (AMD EPYC).", "convergence of saddles, with the descents to their ends, by B3LYP-D4 in C-PCM water, in PySCF, 6 runs (31 atoms): 931 to 1,915 s each on 16 vCPUs (AMD EPYC, Intel Xeon).", "relaxation of the lowest candidates by B3LYP-D4 in C-PCM water, in PySCF, 4 runs (31 atoms): 647 to 876 s each on 16 vCPUs (AMD EPYC).", "vibrations by B3LYP-D4 in C-PCM water, in PySCF, 7 runs (31 atoms): 700 to 1,218 s each on 32 vCPUs (AMD EPYC, Intel Xeon).", "def2-TZVPD single points in PySCF, in four functionals in SMD water, and in ωB97M-V also in C-PCM and a vacuum, 9 runs (31 atoms): 579 to 1,038 s each on 8 vCPUs (AMD EPYC, Intel Xeon).", "search by a learned potential (OrbMol-v2) plus a model of solvation, 3 runs (11 to 20 atoms): 23 to 298 s each on 16 vCPUs (AMD EPYC).", "relaxation of the lowest candidates by B3LYP-D4 in C-PCM water, in PySCF (20 atoms): 352 s on 8 vCPUs (Intel Xeon).", "vibrations by B3LYP-D4 in C-PCM water, in PySCF, 2 runs (14 to 20 atoms): 105 to 428 s each on 16 vCPUs (AMD EPYC).", "relaxation of the lowest candidates by B3LYP-D4 in C-PCM water, in PySCF, 4 runs (3 to 14 atoms): 17 to 108 s each on 4 vCPUs (AMD EPYC).", "vibrations by B3LYP-D4 in C-PCM water, in PySCF, 3 runs (3 to 11 atoms): 7 to 101 s each on 4 vCPUs (AMD EPYC).", "search by a learned potential (OrbMol-v2) plus a model of solvation, 2 runs (3 to 9 atoms): 10 to 208 s each on 4 vCPUs (AMD EPYC).", "def2-TZVPD single points in PySCF, in four functionals in SMD water, and in ωB97M-V also in C-PCM and a vacuum, 5 runs (3 to 20 atoms): 18 to 483 s each on 4 vCPUs (AMD EPYC, Intel Xeon)."]}